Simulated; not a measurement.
{"formula": "MgNi4Cu", "space_group": "F-43m", "property": "Bader charges", "method": {"name": "r²SCAN, with Bader's analysis of the density", "program": "our DFT code", "known_error": "In our tests on over 100 crystals, our DFT code's and VASP's mean charges of an element differed by 0.01 e in the median, and by about 0.3 e at most, in perchlorates, where our DFT code's match a calculation with all the electrons."}, "notes": ["A Bader charge is not an oxidation state: in a salt it's usually smaller, and in an alloy it also counts how the atoms share the space.", "Our own script averages the atoms' charges, and gives any maximum of the density on a bond between two like atoms of a non-metal or metalloid to those atoms.", "Electrons between the atoms, as in an electride, count as an atom's unless the density has a maximum there."], "caution": "The crystal's structure or ground state is in some doubt; see the notes after the results.", "structure": {"cell": {"a": 6.607}, "sites": [["Mg", "4a", 0, 0, 0], ["Ni", "16e", 0.6247, 0.6247, 0.6247], ["Cu", "4c", 0.25, 0.25, 0.25]], "relaxed_in": "r²SCAN", "starting_structure": "a calculated one from the Alexandria database"}, "values": {"mean_charges_e": {"Mg": 1.63, "Ni": -0.4, "Cu": -0.03}, "mean_basin_volumes_Å3": {"Mg": 5.3, "Ni": 13.3, "Cu": 13.7}}, "ground_state": {"method": "r²SCAN", "program": "our DFT code", "energy_above_hull_meV_per_atom": 87, "magnetic_order": "ferromagnetic", "kind_of_order_is_decided_in_this_method": false}, "notes_on_the_results": {"notes": ["The remaining notes are on the crystal's structure and ground state.", "The magnetic order is undecided, since the lowest states are too close to rank with confidence. DFT often gives a metal weak moments that the real one lacks, so this one's may not be real."]}, "run_times": {"this_property": ["Our DFT code, r²SCAN single point with Bader charges (6 atoms, 11×11×11 k-mesh, spin-polarised): 60 s on 4 vCPUs (AMD EPYC)."]}}